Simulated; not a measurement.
{"formula": "LaCuOTe", "space_group": "P4/nmm", "property": "relaxed structure and ground state", "method": {"name": "r²SCAN0", "program": "dft", "in_general": "The crystal is relaxed with density functional theory in a plane-wave PAW code, using r²SCAN0, a hybrid of r²SCAN with a quarter of exact exchange, with spin. DFT starts from a learned potential's guess (PET-MAD or PET-OMat) where that lies near the starting structure, and from the starting structure too where the guess goes far. A few collinear magnetic orders are tried wherever a moment survives, and the relaxation keeps the starting symmetry unless such an order lowers it. All this is at 0 K, for perfectly ordered crystals, without zero-point energy, spin–orbit coupling, a Hubbard U or long-range dispersion forces. Here r²SCAN relaxes each crystal first and searches its magnetic orders. r²SCAN0 then relaxes it again on a coarser k-mesh, and its energy is corrected to the usual mesh by the change that r²SCAN shows between the two. In HSE06, where we tested it, that leaves an error of about 2 meV per atom in an insulator, and up to 20 in a metal. Where both functionals give a crystal no moments and a gap of over 0.15 eV, and r²SCAN shows that the coarser mesh displaces its structure, that is corrected in the same way.", "caveats": ["r²SCAN0 is meant for wide gaps. In our tests, those that it put under 5 eV were 0.8 eV too wide on average.", "Spin–orbit coupling, which is left out, may narrow this gap. In our tests on 257 tellurides, pooled over methods from PBE and r²SCAN to hybrids and G₀W₀, it took 0.2 eV off the gap in the median, and up to 0.6."]}, "values": {"volume_Å3_per_atom": 20.49, "density_g_per_cm3": 7.01, "formation_energy_eV_per_atom": -2.246, "band_gap_eV": 3.19, "least_direct_gap_eV": 3.19, "magnetic_order": "none"}, "structure": {"origin_choice": 2, "cell": {"a": 4.175, "c": 9.404}, "sites": [["La", "2c", 0.25, 0.25, 0.3753], ["Cu", "2a", 0.75, 0.25, 0], ["O", "2b", 0.75, 0.25, 0.5], ["Te", "2c", 0.25, 0.25, 0.8251]], "relaxed_in": "r²SCAN0", "starting_structure": "a calculated one from the Materials Project", "before_relaxation": {"space_group": "P4/nmm", "origin_choice": 2, "cell": {"a": 4.183, "c": 9.385}, "sites": [["La", "2c", 0.25, 0.25, 0.3737], ["Cu", "2a", 0.75, 0.25, 0], ["O", "2b", 0.75, 0.25, 0.5], ["Te", "2c", 0.25, 0.25, 0.8244]]}}, "notes_on_the_results": {"notes": ["Relaxed LaCuOTe: space group P4/nmm, 8 atoms in the primitive cell, 20.49 Å³ per atom, 7.01 g/cm³", "Neighbours: La has 4 O at 2.39 Å and 4 Te at 3.50 Å [LaO₄Te₄ square antiprism; 1 more Te at 4.23 Å]. Cu has 4 Te at 2.66 Å and 4 Cu at 2.95 Å [CuTe₄ tetrahedron, angles 104 to 113°]. O has 4 La at 2.39 Å. Te has 4 Cu at 2.66 Å and 4 La at 3.50 Å. The shortest La–La distance is 3.77 Å.", "Formation energy: −2.246 eV per atom, from double hcp La (space group P6_3/mmc), fcc Cu (space group Fm-3m), O₂ molecules and trigonal Te (space group P3_121).", "Magnetism: no moments.", "r²SCAN had relaxed the crystal to 20.46 Å³ per atom.", "Band gap (r²SCAN0): 3.19 eV, direct, at Γ. Spin–orbit coupling, which is left out, may narrow this gap. In our tests on 257 tellurides, pooled over methods from PBE and r²SCAN to hybrids and G₀W₀, it took 0.2 eV off the gap in the median, and up to 0.6. On this structure r²SCAN's gap is 1.53 eV, and direct. r²SCAN0 is meant for wide gaps. In our tests, those that it put under 5 eV were 0.8 eV too wide on average."]}, "run_times": {"this_calculation": ["r²SCAN single point, 4 runs (8 atoms): from 4 s (36 k-points) to 14 s (256 k-points) on 4 vCPUs (AMD EPYC), summing to 35 s.", "r²SCAN relaxation (8 atoms, 64 k-points, 6 steps): 10 s on 4 vCPUs (AMD EPYC).", "r²SCAN0 relaxation (8 atoms, 36 k-points, 4 steps): 25 s on 16 vCPUs (AMD EPYC).", "r²SCAN single point with band energies, 2 runs (8 atoms, 64 k-points): 4 s (bands at 3 k-points) and 7 s (bands at 58 k-points) on 4 vCPUs (AMD EPYC).", "r²SCAN0 single point with band energies (8 atoms, 64 k-points, bands at 2 k-points): 41 s on 16 vCPUs (Intel Xeon).", "Together these used 21 vCPU-minutes."]}}